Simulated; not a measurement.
{"formula": "Ba7Al13", "space_group": "P-3m1", "property": "shifts of the vibrations at Γ with pressure", "method": {"name": "harmonic modes at Γ, from force constants by perturbation theory in r²SCAN, in cells with 2% less and more volume, with the shape and atoms relaxed", "program": "The DFT code, with our own scripts for the modes and their slopes", "known_error": "In our only test on a metal, Sb, the slope was nearly twice the measured one, while in 14 insulators without moments, half of 62 measured slopes, all under 10 cm⁻¹ per GPa, were met within 0.4."}, "notes": ["A Grüneisen parameter is −d ln ν/d ln V, and a slope is that times the frequency over the bulk modulus, both at zero pressure and 0 K.", "A line whose frequency is imaginary or zero is given no shift.", "Under 50 cm⁻¹ neither a Grüneisen parameter nor a slope counts as a value, since a small error in the forces can change them much.", "In our tests, two codes' Grüneisen parameters differed by up to 0.15 for lines above 170 cm⁻¹, and mostly by up to 0.4 for those from 90 to 150, and none under 90 was compared. For a line near 90 cm⁻¹ that pressure softens fast, they were −5.9 and −4.4.", "In our tests on 20 non-magnetic metals in r²SCAN, 1.5 times the k-points along each axis changed the highest line's Grüneisen parameter by 3% or less in 18, and by 10 and 14% in the other two.", "A negative frequency is an imaginary one.", "The k-points can move a metal's low modes far: in our tests a denser mesh raised one by half in one metal, and made a large imaginary one real in another."], "caution": "Some of these results are doubtful; see the notes after them.", "values": {"highest_mode_slope_cm-1_per_GPa": 10.0, "highest_mode_gruneisen_parameter": 1.26, "least_gruneisen_parameter_of_modes_from_50_cm-1": 0.8, "modes": [{"frequency_cm-1": -6, "symmetry": "Eu", "allowed_in": "infrared", "gruneisen_parameter": null, "slope_cm-1_per_GPa": null, "kinetic_energy_and_motion": "Al 88%"}, {"frequency_cm-1": 42, "symmetry": "A2u", "allowed_in": "infrared", "gruneisen_parameter": null, "slope_cm-1_per_GPa": null, "kinetic_energy_and_motion": "Ba 96%"}, {"frequency_cm-1": 45, "symmetry": "Eg", "allowed_in": "Raman", "gruneisen_parameter": null, "slope_cm-1_per_GPa": null, "kinetic_energy_and_motion": "Ba 73%, Al 27%"}, {"frequency_cm-1": 55, "symmetry": "Eu", "allowed_in": "infrared", "gruneisen_parameter": 2.5, "slope_cm-1_per_GPa": 3.5, "kinetic_energy_and_motion": "Ba 92%"}, {"frequency_cm-1": 70, "symmetry": "A1g", "allowed_in": "Raman", "gruneisen_parameter": 2.5, "slope_cm-1_per_GPa": 4.5, "kinetic_energy_and_motion": "Ba 79%, Al 21%"}, {"frequency_cm-1": 76, "symmetry": "Eu", "allowed_in": "infrared", "gruneisen_parameter": 2.0, "slope_cm-1_per_GPa": 3.9, "kinetic_energy_and_motion": "Ba 80%, Al 20%"}, {"frequency_cm-1": 78, "symmetry": "A2u", "allowed_in": "infrared", "gruneisen_parameter": 1.7, "slope_cm-1_per_GPa": 3.4, "kinetic_energy_and_motion": "Ba 95%"}, {"frequency_cm-1": 84, "symmetry": "Eg", "allowed_in": "Raman", "gruneisen_parameter": 1.2, "slope_cm-1_per_GPa": 2.6, "kinetic_energy_and_motion": "Ba 96%"}, {"frequency_cm-1": 88, "symmetry": "A2u", "allowed_in": "infrared", "gruneisen_parameter": 1.4, "slope_cm-1_per_GPa": 3.1, "kinetic_energy_and_motion": "Ba 92%"}, {"frequency_cm-1": 90, "symmetry": "A1g", "allowed_in": "Raman", "gruneisen_parameter": 0.8, "slope_cm-1_per_GPa": 1.8, "kinetic_energy_and_motion": "Ba 94%"}, {"frequency_cm-1": 92, "symmetry": "Eu", "allowed_in": "infrared", "gruneisen_parameter": 1.1, "slope_cm-1_per_GPa": 2.6, "kinetic_energy_and_motion": "Ba 94%"}, {"frequency_cm-1": 97, "symmetry": "Eg", "allowed_in": "Raman", "gruneisen_parameter": 1.1, "slope_cm-1_per_GPa": 2.7, "kinetic_energy_and_motion": "Ba 98%"}, {"frequency_cm-1": 98, "symmetry": "A1g", "allowed_in": "Raman", "gruneisen_parameter": 1.3, "slope_cm-1_per_GPa": 3.2, "kinetic_energy_and_motion": "Ba 96%"}, {"frequency_cm-1": 118, "symmetry": "A2u", "allowed_in": "infrared", "gruneisen_parameter": 3.4, "slope_cm-1_per_GPa": 10.1, "kinetic_energy_and_motion": "Al 85%, Ba 15%"}, {"frequency_cm-1": 123, "symmetry": "A1g", "allowed_in": "Raman", "gruneisen_parameter": 2.4, "slope_cm-1_per_GPa": 7.5, "kinetic_energy_and_motion": "Al 75%, Ba 25%"}, {"frequency_cm-1": 133, "symmetry": "Eg", "allowed_in": "Raman", "gruneisen_parameter": 1.6, "slope_cm-1_per_GPa": 5.2, "kinetic_energy_and_motion": "Al 83%, Ba 17%"}, {"frequency_cm-1": 134, "symmetry": "Eu", "allowed_in": "infrared", "gruneisen_parameter": 1.5, "slope_cm-1_per_GPa": 5.2, "kinetic_energy_and_motion": "Al 82%, Ba 18%"}, {"frequency_cm-1": 161, "symmetry": "A2u", "allowed_in": "infrared", "gruneisen_parameter": 2.3, "slope_cm-1_per_GPa": 9.4, "kinetic_energy_and_motion": "Al 95%"}, {"frequency_cm-1": 163, "symmetry": "A2u", "allowed_in": "infrared", "gruneisen_parameter": 2.5, "slope_cm-1_per_GPa": 10.2, "kinetic_energy_and_motion": "Al 79%, Ba 21%"}, {"frequency_cm-1": 165, "symmetry": "A1g", "allowed_in": "Raman", "gruneisen_parameter": 1.7, "slope_cm-1_per_GPa": 7.0, "kinetic_energy_and_motion": "Al 94%"}, {"frequency_cm-1": 174, "symmetry": "Eu", "allowed_in": "infrared", "gruneisen_parameter": 1.0, "slope_cm-1_per_GPa": 4.4, "kinetic_energy_and_motion": "Al 96%"}, {"frequency_cm-1": 179, "symmetry": "Eg", "allowed_in": "Raman", "gruneisen_parameter": 0.81, "slope_cm-1_per_GPa": 3.7, "kinetic_energy_and_motion": "Al 98%"}, {"frequency_cm-1": 184, "symmetry": "Eu", "allowed_in": "infrared", "gruneisen_parameter": 1.51, "slope_cm-1_per_GPa": 7.1, "kinetic_energy_and_motion": "Al 98%"}, {"frequency_cm-1": 188, "symmetry": "Eg", "allowed_in": "Raman", "gruneisen_parameter": 1.64, "slope_cm-1_per_GPa": 7.8, "kinetic_energy_and_motion": "Al 91%"}, {"frequency_cm-1": 189, "symmetry": "Eu", "allowed_in": "infrared", "gruneisen_parameter": 1.78, "slope_cm-1_per_GPa": 8.5, "kinetic_energy_and_motion": "Al 87%"}, {"frequency_cm-1": 193, "symmetry": "Eu", "allowed_in": "infrared", "gruneisen_parameter": 1.69, "slope_cm-1_per_GPa": 8.3, "kinetic_energy_and_motion": "Al 89%"}, {"frequency_cm-1": 201, "symmetry": "A1u", "allowed_in": "neither Raman nor infrared", "gruneisen_parameter": 0.99, "slope_cm-1_per_GPa": 5.0, "kinetic_energy_and_motion": "Al 100%"}, {"frequency_cm-1": 201, "symmetry": "A2g", "allowed_in": "neither Raman nor infrared", "gruneisen_parameter": 0.98, "slope_cm-1_per_GPa": 5.0, "kinetic_energy_and_motion": "Al 100%"}, {"frequency_cm-1": 207, "symmetry": "A1u", "allowed_in": "neither Raman nor infrared", "gruneisen_parameter": 1.07, "slope_cm-1_per_GPa": 5.6, "kinetic_energy_and_motion": "Al 100%"}, {"frequency_cm-1": 207, "symmetry": "Eg", "allowed_in": "Raman", "gruneisen_parameter": 1.08, "slope_cm-1_per_GPa": 5.7, "kinetic_energy_and_motion": "Al 95%"}, {"frequency_cm-1": 208, "symmetry": "A2u", "allowed_in": "infrared", "gruneisen_parameter": 2.11, "slope_cm-1_per_GPa": 11.1, "kinetic_energy_and_motion": "Al 98%"}, {"frequency_cm-1": 212, "symmetry": "A1g", "allowed_in": "Raman", "gruneisen_parameter": 1.49, "slope_cm-1_per_GPa": 8.0, "kinetic_energy_and_motion": "Al 100%"}, {"frequency_cm-1": 215, "symmetry": "Eu", "allowed_in": "infrared", "gruneisen_parameter": 0.96, "slope_cm-1_per_GPa": 5.2, "kinetic_energy_and_motion": "Al 99%"}, {"frequency_cm-1": 223, "symmetry": "A2u", "allowed_in": "infrared", "gruneisen_parameter": 1.79, "slope_cm-1_per_GPa": 10.1, "kinetic_energy_and_motion": "Al 100%"}, {"frequency_cm-1": 261, "symmetry": "Eg", "allowed_in": "Raman", "gruneisen_parameter": 1.02, "slope_cm-1_per_GPa": 6.8, "kinetic_energy_and_motion": "Al 100%"}, {"frequency_cm-1": 262, "symmetry": "Eu", "allowed_in": "infrared", "gruneisen_parameter": 1.03, "slope_cm-1_per_GPa": 6.9, "kinetic_energy_and_motion": "Al 99%"}, {"frequency_cm-1": 311, "symmetry": "A1g", "allowed_in": "Raman", "gruneisen_parameter": 1.2, "slope_cm-1_per_GPa": 9.5, "kinetic_energy_and_motion": "Al 100%"}, {"frequency_cm-1": 311, "symmetry": "A2u", "allowed_in": "infrared", "gruneisen_parameter": 1.26, "slope_cm-1_per_GPa": 10.0, "kinetic_energy_and_motion": "Al 100%"}], "bulk_modulus_GPa": 39, "percent_change_of_axes_for_1_percent_of_volume": {"a": 0.32, "c": 0.36}}, "structure": {"cell": {"a": 6.039, "c": 17.274}, "sites": [["Ba", "1a", 0, 0, 0], ["Ba", "2c", 0, 0, 0.3929], ["Ba", "2d", "1/3", "2/3", 0.1084], ["Ba", "2d", "1/3", "2/3", 0.322], ["Al", "2d", "1/3", "2/3", 0.6538], ["Al", "2d", "1/3", "2/3", 0.9009], ["Al", "3f", 0.5, 0, 0.5], ["Al", "6i", 0.1616, 0.8384, 0.784]], "relaxed_in": "r²SCAN", "starting_structure": "a calculated one from the Materials Project"}, "ground_state": {"method": "r²SCAN", "program": "dft", "energy_above_hull_meV_per_atom": 30, "magnetic_order": "none"}, "notes_on_the_results": {"notes": ["In frozen waves, with the same functional and other k-points, the mode nearest to the one at 6i cm⁻¹ lies at 21i, so that frequency is doubtful.", "If it's really a metal, free electrons largely hide the infrared lines.", "The lowest frequency is too near zero to tell whether the crystal would distort, since for such a vibration a real one under 26 cm⁻¹ can't be told from an imaginary one.", "Its harmonic spectrum, by frozen waves, has a mode of 21i cm⁻¹ at Γ, so the crystal may distort at 0 K, and all of this is for the undistorted structure."]}, "run_times": {"this_property": ["r²SCAN relaxation in a fixed cell, 5 runs (20 atoms, 192 k-points): from 13 s (1 step) to 28 s (3 steps) on 16 vCPUs (AMD EPYC), summing to 1.8 min.", "r²SCAN DFPT Γ-point phonons with their ground state, 3 runs (20 atoms, 192 k-points): 28 to 32 min each on 16 vCPUs (AMD EPYC), summing to 90 min.", "Together these used 25 vCPU-hours."]}}